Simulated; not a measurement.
{"formula": "Ta2CuP", "space_group": "P2_1/m", "property": "Bader charges", "method": {"name": "r²SCAN, with Bader's analysis of the density", "program": "our DFT code", "known_error": "In our tests on over 100 crystals, our DFT code's and VASP's mean charges of an element differed by 0.01 e in the median, and by about 0.3 e at most, in perchlorates, where our DFT code's match a calculation with all the electrons."}, "notes": ["A Bader charge is not an oxidation state: in a salt it's usually smaller, and in an alloy it also counts how the atoms share the space.", "Our own script averages the atoms' charges, and gives any maximum of the density on a bond between two like atoms of a non-metal or metalloid to those atoms.", "Electrons between the atoms, as in an electride, count as an atom's unless the density has a maximum there.", "The values leave out spin–orbit coupling."], "values": {"mean_charges_e": {"Ta": 1.12, "Cu": -0.8, "P": -1.44}, "mean_basin_volumes_Å3": {"Ta": 14.4, "Cu": 12.9, "P": 16.2}}, "structure": {"cell": {"a": 5.02, "b": 3.524, "c": 6.969, "beta": 109.98}, "sites": [["Ta", "2e", 0.1887, 0.25, 0.4278], ["Ta", "2e", 0.1946, 0.25, 0.9207], ["Cu", "2e", 0.6463, 0.25, 0.7842], ["P", "2e", 0.6455, 0.25, 0.2851]], "relaxed_in": "r²SCAN", "starting_structure": "a calculated one from the Alexandria database"}, "ground_state": {"method": "r²SCAN", "program": "our DFT code", "energy_above_hull_meV_per_atom": 80, "magnetic_order": "none"}, "run_times": {"this_property": ["Our DFT code, r²SCAN single point with Bader charges (8 atoms, 756 k-points): 33 s on 16 vCPUs (Intel Xeon)."]}}